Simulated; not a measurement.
{"formula": "Zr2AgAu", "space_group": "P4mm", "property": "plasma frequency and Fermi velocity", "method": {"name": "r²SCAN", "program": "The DFT code and BoltzTraP2 26.3.1", "known_error": "In our tests on 28 metals, its plasma frequencies missed the measured ones by 13% in the median and were mostly too high, most of all in the magnets Fe and FeSn, at 1.7 and 2.6 times the measured."}, "notes": ["BoltzTraP2 interpolated the bands from 224 irreducible k-points. The sums over the Fermi surface are at 300 K, without spin–orbit coupling. The plasma frequency is Drude's, unscreened. All electrons are taken to have one mean free path λ, which isn't calculated. Correlations that make electrons heavier are left out."], "structure": {"cell": {"a": 3.512, "c": 6.464}, "sites": [["Zr", "1a", 0, 0, 0], ["Zr", "1b", 0.5, 0.5, 0.2954], ["Ag", "1a", 0, 0, 0.5334], ["Au", "1b", 0.5, 0.5, 0.7727]], "relaxed_in": "r²SCAN", "starting_structure": "a calculated one from the Open Quantum Materials Database"}, "values": {"plasma_frequency_eV": 4.32, "rms_fermi_velocity_1e5_m_per_s": 5.24, "resistivity_times_mean_free_path_1e-16_ohm_m2": 14.2, "lowest_plasma_frequency_eV": 3.98, "highest_plasma_frequency_eV": 4.48, "resistivity_times_mean_free_path_along_best_axis_1e-16_ohm_m2": 12.9, "resistivity_times_mean_free_path_along_worst_axis_1e-16_ohm_m2": 17.9}, "ground_state": {"method": "r²SCAN", "program": "dft", "energy_above_hull_meV_per_atom": 0, "magnetic_order": "none"}, "notes_on_the_results": {"notes": ["The plasma frequency is 4.48 eV in the ab plane and 3.98 along c, with a root mean square of 4.32. On their own k-mesh, these sums have 0.52 states per eV and atom at the Fermi level.", "The resistivity times λ is 12.9 × 10⁻¹⁶ Ω m² in the ab plane and 17.9 along c, with a harmonic mean of 14.2."]}, "run_times": {"this_property": ["r²SCAN single point with band energies, 3 runs (4 atoms, 512 k-points): from 13 s (bands at 105 k-points) to 24 s (bands at 320 k-points) on 4 vCPUs (AMD EPYC), summing to 54 s.", "BoltzTraP2, band interpolation and Boltzmann transport, 2 runs (4 atoms, 2 bands): 3 s (105 irreducible k-points) and 3 s (224 irreducible k-points) on 4 vCPUs (AMD EPYC).", "Together these used 4.0 vCPU-minutes."]}}